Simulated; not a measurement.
{"formula": "CaYIr2Al", "space_group": "Imm2", "property": "relaxed structure and formation energy", "method": {"name": "r²SCAN", "program": "our DFT code", "known_error": "On alloys and other crystals with few anions or none in our tests, it missed measured formation enthalpies by 0.05 eV per atom and volumes by 1.5% on average. Its competing phases and elements may have used any of our builds. Put on one zero, their energies agreed within 0.13 meV per atom in nine of ten, but about one magnetic run in fifty ended in another state."}, "notes": ["A learned potential took the relaxation's first steps, and DFT finished it. No distortion of lower symmetry was looked for, except any that an order of spins or orbitals brings, so the crystal may be unstable against one.", "The values with spin–orbit coupling rest on a further run, with no atom moved. All the others leave it out. In our tests on six compounds, our DFT code and VASP differed by 0.01 eV per atom on average in the coupling's effect on the formation energy.", "The hull is built from a list of measured and predicted phases of these elements, in the same method. Most of those were relaxed by a learned potential and then loosely by DFT, which in a few left the potential's cell as it was.", "In our tests the cohesive energies of 22 transition metals missed by 0.4 eV per atom on average, and a compound carries its elements' errors in proportion.", "The states at the Fermi level are averaged over about 0.1 eV.", "The formation energy is relative to fcc Ca, hcp Y (ferromagnetic in r²SCAN, unlike the real metal; the moments lower that metal by about 40 meV per Y atom), fcc Ir and fcc Al.", "Our list of phases has no other structure of this formula, so none was compared."], "values": {"formation_energy_eV_per_atom": -0.84, "energy_above_hull_meV_per_atom": 0, "cohesive_energy_eV_per_atom": 5.65, "band_gap_eV": 0.0, "states_at_fermi_level_per_eV_per_atom": 0.51, "unenhanced_sommerfeld_coefficient_mJ_per_K2_per_mol_of_atoms": 1.19, "density_g_per_cm3": 8.89, "volume_Å3_per_atom": 20.18, "magnetic_order": "none", "formation_energy_with_spin_orbit_eV_per_atom": -0.826, "band_gap_with_spin_orbit_eV": 0.0, "states_at_fermi_level_with_spin_orbit_per_eV_per_atom": 0.49, "dimensions_of_bonding": 3, "is_polar": true, "nearest_neighbours_Å": {"Ir–Al": 2.52, "Y–Ir": 2.96, "Ca–Ir": 2.99}, "neighbours": {"Ca": "6 Ir (2 at 2.99 and 4 at 3.01 Å), 4 Al (2 at 3.27 and 2 at 3.39 Å) and 5 Y (1 at 3.50 and 4 at 3.62 Å)", "Y": "6 Ir (4 at 2.96 and 2 at 3.07 Å), 4 Al (2 at 3.31 and 2 at 3.37 Å) and 5 Ca (1 at 3.50 and 4 at 3.62 Å)", "Ir": "2 Al at 2.52 Å, 2 Ir at 2.73 and 3.06 Å, 3 Y (2 at 2.96 and 1 at 3.07 Å) and 3 Ca (1 at 2.99 and 2 at 3.01 Å)", "Al": "4 Ir at 2.52 Å, 4 Ca (2 at 3.27 and 2 at 3.39 Å) and 4 Y (2 at 3.31 and 2 at 3.37 Å) [distorted icosahedron]"}, "shortest_distances_of_other_pairs_Å": {"Ca–Ca": 4.0, "Y–Y": 4.0, "Al–Al": 4.0}, "lowest_mixture_of_other_formulas": [{"formula": "Ca2Ir2Al", "space_group": "C2/c", "share_of_atoms": 0.5, "formation_energy_eV_per_atom": -0.678, "structure_is_by_analogy": true}, {"formula": "Y2Ir2Al", "space_group": "Immm", "share_of_atoms": 0.5, "formation_energy_eV_per_atom": -0.998, "structure_is_from": "OQMD"}], "energy_above_that_mixture_meV_per_atom": -2}, "structure": {"cell": {"a": 3.997, "b": 5.786, "c": 8.727}, "sites": [["Ca", "2a", 0, 0, 0], ["Y", "2a", 0, 0, 0.4005], ["Ir", "4d", 0, 0.2644, 0.705], ["Al", "2b", 0, 0.5, 0.203]], "relaxed_in": "r²SCAN", "before_relaxation": {"source": "a calculated one from the Open Quantum Materials Database", "space_group": "Imm2", "cell": {"a": 4.032, "b": 5.823, "c": 8.755}, "sites": [["Ca", "2a", 0, 0, 0], ["Y", "2a", 0, 0, 0.4017], ["Ir", "4d", 0, 0.2651, 0.7052], ["Al", "2b", 0, 0.5, 0.2036]]}}, "notes_on_the_results": {"notes": ["No lower state came from starting with parallel spins."]}, "run_times": {"relaxation_and_ground_state": ["The learned potential PET-MAD, first guess at the structure, which DFT may not use (5 atoms): 12 s on 4 vCPUs (AMD EPYC).", "Our DFT code, r²SCAN single point, 5 runs (5 atoms): from 8 s (288 k-points, light settings) to 17 s (864 k-points) on 4 vCPUs (AMD EPYC), summing to 67 s.", "Our DFT code, r²SCAN relaxation, 2 runs (5 atoms): 10 s (576 k-points, 5 steps) and 12 s (864 k-points, 4 steps) on 16 vCPUs (AMD EPYC).", "Our DFT code, r²SCAN single point with band energies (5 atoms, 576 k-points, bands at 356 k-points): 29 s on 4 vCPUs (AMD EPYC).", "Our DFT code, r²SCAN single point with density of states (5 atoms, 256 k-points, 2,048-point k-mesh for the density of states): 16 s on 4 vCPUs (AMD EPYC).", "Our DFT code, r²SCAN+SOC single point with density of states (5 atoms, 256 k-points, 2,048-point k-mesh for the density of states): 24 s on 16 vCPUs (AMD EPYC).", "Together these used 21 vCPU-minutes."]}}